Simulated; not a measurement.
{"formula": "C16H18", "space_group": "P2_1/c", "property": "Bader charges", "method": {"name": "r²SCAN+rVV10, with Bader's analysis of the density", "program": "our DFT code", "known_error": "In our tests on over 100 crystals, our DFT code's and VASP's mean charges of an element differed by 0.01 e in the median, and by about 0.3 e at most, in perchlorates, where our DFT code's match a calculation with all the electrons."}, "notes": ["Sites are numbered by element in the order of the structure's list, and are given only where an element's atoms differ by 0.05 e or more.", "A Bader charge is not an oxidation state: in a salt it's usually smaller, and in an alloy it also counts how the atoms share the space.", "Our own script averages the atoms' charges, and gives any maximum of the density on a bond between two like atoms of a non-metal or metalloid to those atoms.", "The remaining notes are on the crystal's structure and ground state.", "In a crystal of molecules, the gap in r²SCAN+rVV10 was typically 35 to 45% narrower than by G₀W₀ in our tests."], "values": {"mean_charges_e": {"C": -0.03, "H": 0.03}, "charges_of_unlike_sites_e": {"C1": 0.03, "C2": 0.03, "C3": -0.06, "C4": -0.02, "C5": -0.06, "C6": -0.06, "C7": -0.05, "C8": -0.04, "H1": 0.0, "H2": 0.05, "H3": 0.0, "H4": 0.02, "H5": 0.03, "H6": 0.0, "H7": 0.03, "H8": 0.06, "H9": 0.04}, "mean_basin_volumes_Å3": {"C": 10.5, "H": 6.7}}, "structure": {"cell": {"a": 5.556, "b": 8.461, "c": 12.261, "beta": 92.48}, "sites": [["C", "4e", 0.0227, 0.1368, 0.1281], ["C", "4e", 0.0709, 0.5053, 0.4485], ["C", "4e", 0.0936, 0.5801, 0.1788], ["C", "4e", 0.1352, 0.6614, 0.277], ["C", "4e", 0.248, 0.5972, 0.0932], ["C", "4e", 0.3351, 0.7612, 0.2864], ["C", "4e", 0.4451, 0.6984, 0.1035], ["C", "4e", 0.4875, 0.7191, 0.7005], ["H", "4e", 0.0328, 0.2468, 0.0813], ["H", "4e", 0.061, 0.0021, 0.3293], ["H", "4e", 0.0598, 0.1079, 0.9051], ["H", "4e", 0.2061, 0.1076, 0.1575], ["H", "4e", 0.2137, 0.5314, 0.018], ["H", "4e", 0.2618, 0.5262, 0.4705], ["H", "4e", 0.3726, 0.6752, 0.8621], ["H", "4e", 0.3603, 0.1395, 0.7899], ["H", "4e", 0.4353, 0.214, 0.4633]], "relaxed_in": "r²SCAN+rVV10", "starting_structure": "a measured one from the Crystallography Open Database"}, "ground_state": {"method": "r²SCAN+rVV10", "program": "our DFT code", "energy_above_hull_meV_per_atom": 107, "magnetic_order": "none"}, "notes_on_the_results": {"notes": ["The remaining notes are on the crystal's structure and ground state.", "Its volume ends 10% smaller than in the measured structure from which it began. The calculation leaves out thermal and zero-point expansion."]}, "run_times": {"this_property": ["Our DFT code, r²SCAN+rVV10 single point with Bader charges (68 atoms, 72 k-points): 13 s on 16 vCPUs (AMD EPYC)."]}}